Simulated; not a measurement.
{"material": "amorphous Mg₂Ta₂O₇ on monolayer WS₂", "family": "amorphous insulators on monolayer channels", "design": {"channel": "WS2", "host": "Ta", "guest": "Mg", "share": 0.5, "nitrogen": 0}, "what": "one periodic stack of amorphous Mg₂Ta₂O₇ and monolayer WS₂, with two interfaces", "formula": "Mg22Ta22W12H8O81S24", "method": "A stack is periodic, with one perfect trigonal prismatic sheet of 12 formula units between the two faces of a film of the insulator. The film was melted and quenched alone by the learned potential PET-MAD, with every mass set to 25 u, and four hydrogens on each face, which extra anions balance (two H₂O in an oxide). Restraints kept it within 21 Å, the anions apart, and each hydrogen on an anion near its face. That potential, with D3's dispersion, laid the sheet on the film and set the stack's height. Then r²SCAN+rVV10 relaxed its atoms for up to about eight steps at Γ, and r²SCAN at one other k-point lined up the sheet and the film's middle by the potentials at their atoms. The insulator's edges are medians over 6 cells of the glass alone, which PET-MAD quenched and r²SCAN relaxed. They are from PBE0 with 1/ε∞ of exact exchange, in one snapshot of PET-MAD's zero-point and 300 K vibrations. The sheet is cut from the 2H crystal, as r²SCAN+rVV10 relaxes that. Its edges are the free sheet's in HSE06, each moved as spin–orbit coupling moves r²SCAN's. The code is our DFT code, but for the crystal, the spin–orbit shifts and the glass's ε∞, which are VASP's.", "check_against_measurements": {"summary": "This method failed its check, against 20 barriers for holes by photoemission on MoS₂ and WS₂ of one or more layers. A change of insulator was 1.31 eV off (root mean square), where 0.5 was allowed and predicting no change gives 1.28. The values were 1.0 eV off, and the worst, one each of TiO₂ and ZnO, 2.5 eV. Three changes of channel on silica were 0.95 eV off, against 0.57. Six conduction edges by internal photoemission were from 0.4 eV too low to 1.4 eV too high. These figures are from before hydrogen was tethered to the anions in the melt. The channel's gap, which the barrier for electrons subtracts, is unchecked, as are the density, the permittivity and the bonds.", "properties": {}}, "caveats": ["The barriers rest on the dipoles of the film's faces, which the potential and the assumed amount of hydrogen set, and the standard errors leave that out. The potential feels no long-range field, and nothing keeps a film unpolarised. So a stack's barriers are for the film's middle, between faces whose own can differ by 2 eV. An insulator that is grown on a sheet may meet it quite differently, and its screening of the sheet's gap isn't included.", "A stack has a gap if r²SCAN gives it over 0.3 eV at its one k-point. The others are averaged in, and the mean is unsound if they are the majority.", "By our own rule, a cell is partly crystallised if its cations' strongest Bragg peak is over half a perfect crystal's. Glassy ones have 0.15 to 0.4 of it, and some lie between.", "The hybrid's gaps of these glasses can miss those of real films by about 2 eV either way. Silica's is 9.9 eV against a measured 8.9 (Afanas'ev and Stesmans, 2000).", "The quick quench leaves defects in some films, such as molecules of water, or silicon with under four anions."], "this_stack": {"electron_barrier_ev": 1.705, "hole_barrier_ev": 2.499, "r2scan_gap_at_one_k_point_ev": 2.449}, "mean_of_all_stacks": {"electron_barrier_ev": 1.782, "hole_barrier_ev": 2.42, "percent_with_a_gap": 100.0}, "partly_crystallised": false, "strongest_bragg_peak_of_the_cations": 0.229, "closest_pair_across_without_hydrogen": {"atoms": "S–O", "angstrom": 2.85}, "hydrogens_on_no_anion": 0, "oxygens_with_two_or_more_hydrogens": 1, "quench_ps": 14.4, "structure_from_learned_potential": {"lattice_angstrom": [[10.97, 0.0, 0.0], [-5.485, 9.5, 0.0], [0.0, 0.0, 24.568]], "sites_fractional": [["W", 0.1795, 0.6883, 0.0691], ["S", 0.8462, 0.3535, 0.0052], ["S", 0.8447, 0.3559, 0.1323], ["W", 0.3464, 0.0213, 0.0683], ["S", 0.0126, 0.6869, 0.0051], ["S", 0.0099, 0.6869, 0.1319], ["W", 0.1804, 0.1889, 0.0691], ["S", 0.8473, 0.8573, 0.0042], ["S", 0.845, 0.8536, 0.1313], ["W", 0.346, 0.5223, 0.0691], ["S", 0.0147, 0.1903, 0.0072], ["S", 0.0127, 0.188, 0.1329], ["W", 0.5121, 0.8548, 0.0684], ["S", 0.1789, 0.5213, 0.006], ["S", 0.1793, 0.5223, 0.1332], ["W", 0.5109, 0.3538, 0.0673], ["S", 0.1792, 0.0219, 0.0048], ["S", 0.1789, 0.0205, 0.1317], ["W", 0.6785, 0.6897, 0.0666], ["S", 0.3444, 0.3559, 0.0051], ["S", 0.3473, 0.3553, 0.1323], ["W", 0.8459, 0.0216, 0.0689], ["S", 0.5103, 0.6882, 0.0042], ["S", 0.5142, 0.6893, 0.1317], ["W", 0.6787, 0.188, 0.0688], ["S", 0.3455, 0.8542, 0.0047], ["S", 0.3459, 0.8556, 0.1323], ["W", 0.8451, 0.5205, 0.0677], ["S", 0.5127, 0.1873, 0.0043], ["S", 0.5123, 0.1897, 0.1319], ["W", 0.012, 0.8542, 0.0681], ["S", 0.6788, 0.5209, 0.0033], ["S", 0.6767, 0.5228, 0.1283], ["W", 0.0127, 0.3557, 0.0697], ["S", 0.6802, 0.0219, 0.0051], ["S", 0.6788, 0.0215, 0.1324], ["O", 0.4672, 0.5126, 0.8431], ["O", 0.9412, 0.4279, 0.289], ["O", 0.3432, 0.9913, 0.8711], ["O", 0.907, 0.1497, 0.4748], ["O", 0.2665, 0.742, 0.5736], ["Ta", 0.8882, 0.8115, 0.4838], ["Ta", 0.7811, 0.6446, 0.365], ["Ta", 0.3045, 0.2282, 0.3553], ["Mg", 0.8553, 0.0568, 0.5506], ["Ta", 0.9454, 0.7678, 0.8101], ["Ta", 0.1066, 0.2053, 0.4878], ["O", 0.5192, 0.5501, 0.4576], ["O", 0.7098, 0.4361, 0.7176], ["Mg", 0.4528, 0.3612, 0.4766], ["O", 0.2822, 0.2314, 0.5208], ["O", 0.6234, 0.9917, 0.8588], ["Ta", 0.8015, 0.0123, 0.8468], ["O", 0.2751, 0.0401, 0.7054], ["O", 0.25, 0.3616, 0.3586], ["O", 0.0857, 0.9948, 0.8053], ["O", 0.5326, 0.2666, 0.5279], ["Ta", 0.9978, 0.5901, 0.447], ["O", 0.01, 0.7495, 0.5056], ["Mg", 0.5722, 0.6565, 0.5711], ["Ta", 0.511, 0.6769, 0.6986], ["Ta", 0.9934, 0.3092, 0.7638], ["Ta", 0.3664, 0.2334, 0.5899], ["Ta", 0.747, 0.0624, 0.4268], ["Mg", 0.7945, 0.3434, 0.6708], ["O", 0.9235, 0.1292, 0.8991], ["O", 0.7555, 0.5027, 0.2351], ["O", 0.5451, 0.7246, 0.7738], ["O", 0.9193, 0.7366, 0.313], ["Ta", 0.1628, 0.1017, 0.7419], ["O", 0.2649, 0.0239, 0.5929], ["Mg", 0.5041, 0.1314, 0.4539], ["Mg", 0.9496, 0.6018, 0.2644], ["O", 0.0999, 0.7362, 0.3966], ["O", 0.6374, 0.1837, 0.2956], ["Mg", 0.9895, 0.025, 0.3668], ["O", 0.6931, 0.1659, 0.4937], ["O", 0.6488, 0.1551, 0.3959], ["Ta", 0.6039, 0.4588, 0.6619], ["O", 0.8658, 0.1078, 0.3688], ["O", 0.4546, 0.6991, 0.6259], ["O", 0.1025, 0.2307, 0.7174], ["O", 0.4243, 0.9379, 0.4884], ["O", 0.4199, 0.2339, 0.4167], ["O", 0.316, 0.728, 0.8311], ["Mg", 0.6551, 0.664, 0.8153], ["O", 0.8724, 0.3551, 0.7963], ["O", 0.7728, 0.2252, 0.6011], ["O", 0.9631, 0.7706, 0.6225], ["O", 0.7477, 0.451, 0.6098], ["O", 0.4936, 0.9777, 0.6247], ["O", 0.9784, 0.9865, 0.5186], ["O", 0.3193, 0.6318, 0.719], ["Mg", 0.8122, 0.3272, 0.3493], ["O", 0.1564, 0.049, 0.3294], ["O", 0.1282, 0.1373, 0.4231], ["Mg", 0.739, 0.419, 0.7972], ["O", 0.3562, 0.6653, 0.4039], ["O", 0.4261, 0.285, 0.2982], ["O", 0.887, 0.1078, 0.7827], ["O", 0.4948, 0.2487, 0.6493], ["O", 0.1444, 0.7574, 0.2652], ["O", 0.4777, 0.8963, 0.2667], ["Mg", 0.2389, 0.5534, 0.5318], ["O", 0.7929, 0.596, 0.8341], ["O", 0.8928, 0.8472, 0.4065], ["Ta", 0.5305, 0.0102, 0.331], ["O", 0.0168, 0.3911, 0.8979], ["O", 0.1937, 0.7738, 0.6749], ["Ta", 0.1432, 0.8978, 0.6463], ["O", 0.6252, 0.6753, 0.3631], ["Ta", 0.4328, 0.9199, 0.8331], ["O", 0.1936, 0.3984, 0.4758], ["Mg", 0.2396, 0.7487, 0.7502], ["O", 0.8744, 0.4677, 0.5165], ["O", 0.6716, 0.658, 0.6482], ["O", 0.1673, 0.6287, 0.4772], ["O", 0.4543, 0.7037, 0.5175], ["O", 0.6964, 0.8771, 0.4605], ["O", 0.0348, 0.9693, 0.6871], ["O", 0.3287, 0.2502, 0.7745], ["O", 0.983, 0.3648, 0.6895], ["O", 0.5898, 0.9074, 0.3771], ["O", 0.8894, 0.0951, 0.6399], ["O", 0.2865, 0.2173, 0.8934], ["Mg", 0.8752, 0.626, 0.5675], ["O", 0.7492, 0.6975, 0.5341], ["Mg", 0.2547, 0.6478, 0.6437], ["Mg", 0.1851, 0.017, 0.8861], ["O", 0.8187, 0.604, 0.4372], ["O", 0.0253, 0.8286, 0.8876], ["Ta", 0.7224, 0.3041, 0.5443], ["O", 0.9704, 0.4336, 0.4058], ["O", 0.6747, 0.8756, 0.6886], ["O", 0.6621, 0.935, 0.5725], ["O", 0.6756, 0.1463, 0.6997], ["O", 0.359, 0.9572, 0.3642], ["O", 0.5724, 0.3036, 0.8397], ["O", 0.4859, 0.4397, 0.5906], ["Ta", 0.536, 0.707, 0.4257], ["O", 0.171, 0.4653, 0.6083], ["Ta", 0.4169, 0.3224, 0.8419], ["Mg", 0.1409, 0.8602, 0.3297], ["Mg", 0.183, 0.468, 0.4018], ["O", 0.829, 0.7691, 0.7545], ["O", 0.4196, 0.9483, 0.76], ["Ta", 0.0761, 0.281, 0.6364], ["Ta", 0.6892, 0.0275, 0.6473], ["O", 0.2303, 0.2426, 0.6327], ["O", 0.4769, 0.4869, 0.7086], ["Mg", 0.4689, 0.0769, 0.6938], ["Mg", 0.2938, 0.8023, 0.4278], ["Mg", 0.6166, 0.349, 0.2801], ["O", 0.7894, 0.8424, 0.854], ["Ta", 0.4499, 0.8595, 0.5539], ["O", 0.0634, 0.7189, 0.779], ["O", 0.7281, 0.4599, 0.3454], ["Mg", 0.349, 0.5791, 0.8018], ["O", 0.0402, 0.2277, 0.563], ["Mg", 0.8388, 0.8239, 0.6783], ["O", 0.1545, 0.4159, 0.8027], ["H", 0.5161, 0.9241, 0.2307], ["H", 0.9867, 0.3868, 0.2691], ["H", 0.7238, 0.5581, 0.2162], ["H", 0.2293, 0.7618, 0.2522], ["H", 0.9436, 0.3969, 0.8779], ["H", 0.091, 0.4217, 0.8702], ["H", 0.9897, 0.7609, 0.9168], ["H", 0.9645, 0.2368, 0.9018]]}, "structure_after_r2scan": {"lattice_angstrom": [[10.97, 0.0, 0.0], [-5.485, 9.5, 0.0], [0.0, 0.0, 24.568]], "sites_fractional": [["W", 0.154, 0.7129, 0.0727], ["S", 0.8209, 0.3787, 0.0078], ["S", 0.8193, 0.3792, 0.1357], ["W", 0.3204, 0.0457, 0.0718], ["S", 0.9867, 0.7116, 0.0089], ["S", 0.9846, 0.7109, 0.1358], ["W", 0.154, 0.2129, 0.0722], ["S", 0.8213, 0.8811, 0.0075], ["S", 0.8188, 0.8779, 0.1356], ["W", 0.32, 0.5459, 0.072], ["S", 0.9875, 0.2145, 0.0101], ["S", 0.9873, 0.2128, 0.1366], ["W", 0.4864, 0.8795, 0.0716], ["S", 0.1534, 0.5468, 0.0087], ["S", 0.1545, 0.5466, 0.1367], ["W", 0.4854, 0.3788, 0.0707], ["S", 0.153, 0.0452, 0.008], ["S", 0.1535, 0.0453, 0.1358], ["W", 0.6531, 0.7136, 0.0703], ["S", 0.3183, 0.3793, 0.0075], ["S", 0.3209, 0.3794, 0.1357], ["W", 0.8204, 0.046, 0.0723], ["S", 0.4851, 0.7127, 0.0072], ["S", 0.4878, 0.7132, 0.1352], ["W", 0.6536, 0.2128, 0.0717], ["S", 0.3192, 0.8785, 0.008], ["S", 0.3209, 0.8801, 0.1362], ["W", 0.8185, 0.5445, 0.0714], ["S", 0.4868, 0.2117, 0.0074], ["S", 0.487, 0.2137, 0.1354], ["W", 0.9862, 0.879, 0.072], ["S", 0.6529, 0.5456, 0.0066], ["S", 0.6509, 0.5468, 0.1332], ["W", 0.9871, 0.3802, 0.0727], ["S", 0.6543, 0.0462, 0.008], ["S", 0.6529, 0.0459, 0.1358], ["O", 0.4773, 0.5046, 0.8406], ["O", 0.9375, 0.416, 0.2857], ["O", 0.3508, 0.9861, 0.869], ["O", 0.9128, 0.1434, 0.4745], ["O", 0.2746, 0.7379, 0.5727], ["Ta", 0.8933, 0.8062, 0.4825], ["Ta", 0.7866, 0.643, 0.3641], ["Ta", 0.306, 0.2196, 0.3539], ["Mg", 0.8651, 0.0503, 0.5507], ["Ta", 0.9538, 0.7574, 0.8084], ["Ta", 0.1122, 0.2002, 0.4862], ["O", 0.5245, 0.5434, 0.4572], ["O", 0.7176, 0.4285, 0.7161], ["Mg", 0.4585, 0.3546, 0.4744], ["O", 0.2887, 0.227, 0.519], ["O", 0.6372, 0.9876, 0.8587], ["Ta", 0.8134, 0.003, 0.8473], ["O", 0.2822, 0.0325, 0.7033], ["O", 0.2533, 0.3544, 0.3568], ["O", 0.0926, 0.9854, 0.8027], ["O", 0.5384, 0.2603, 0.5268], ["Ta", 0.0017, 0.5835, 0.4452], ["O", 0.0152, 0.7433, 0.5039], ["Mg", 0.5774, 0.6479, 0.5698], ["Ta", 0.5209, 0.6713, 0.6972], ["Ta", 0.0048, 0.3054, 0.7629], ["Ta", 0.3734, 0.2267, 0.5876], ["Ta", 0.7506, 0.0557, 0.4276], ["Mg", 0.8042, 0.3386, 0.6694], ["O", 0.939, 0.1065, 0.9019], ["O", 0.7529, 0.4988, 0.2331], ["O", 0.5565, 0.7191, 0.772], ["O", 0.9198, 0.733, 0.31], ["Ta", 0.1691, 0.094, 0.7395], ["O", 0.2721, 0.0182, 0.5906], ["Mg", 0.5092, 0.1264, 0.4535], ["Mg", 0.9465, 0.5922, 0.2646], ["O", 0.1015, 0.7288, 0.3942], ["O", 0.6356, 0.1754, 0.2949], ["Mg", 0.9919, 0.0197, 0.3655], ["O", 0.6987, 0.1606, 0.4924], ["O", 0.6529, 0.1494, 0.3948], ["Ta", 0.6105, 0.4512, 0.6609], ["O", 0.8658, 0.0994, 0.3684], ["O", 0.4638, 0.6958, 0.6244], ["O", 0.1109, 0.2256, 0.7158], ["O", 0.43, 0.9327, 0.4873], ["O", 0.4235, 0.2264, 0.4149], ["O", 0.3321, 0.7274, 0.8298], ["Mg", 0.6645, 0.6549, 0.8129], ["O", 0.8837, 0.3508, 0.7951], ["O", 0.7788, 0.2195, 0.5996], ["O", 0.9709, 0.7606, 0.6224], ["O", 0.7541, 0.4455, 0.6079], ["O", 0.5015, 0.9733, 0.6238], ["O", 0.9874, 0.9811, 0.5175], ["O", 0.3296, 0.6272, 0.718], ["Mg", 0.8151, 0.3203, 0.3485], ["O", 0.1573, 0.0427, 0.3266], ["O", 0.1334, 0.1311, 0.4213], ["Mg", 0.7471, 0.4091, 0.7958], ["O", 0.3599, 0.6572, 0.4037], ["O", 0.4284, 0.2781, 0.297], ["O", 0.9018, 0.1061, 0.785], ["O", 0.5012, 0.2426, 0.6481], ["O", 0.1439, 0.7444, 0.2643], ["O", 0.4885, 0.8811, 0.2707], ["Mg", 0.245, 0.5501, 0.5296], ["O", 0.8015, 0.5861, 0.8329], ["O", 0.9019, 0.841, 0.4046], ["Ta", 0.5331, 0.0043, 0.3319], ["O", 0.0312, 0.3734, 0.8988], ["O", 0.2039, 0.7687, 0.675], ["Ta", 0.1527, 0.8906, 0.6445], ["O", 0.6306, 0.6732, 0.3634], ["Ta", 0.4467, 0.9193, 0.8322], ["O", 0.198, 0.3931, 0.4742], ["Mg", 0.2524, 0.7453, 0.7501], ["O", 0.8818, 0.4614, 0.5146], ["O", 0.6777, 0.6506, 0.6469], ["O", 0.1713, 0.6242, 0.4758], ["O", 0.4624, 0.701, 0.5153], ["O", 0.7096, 0.8706, 0.4597], ["O", 0.0433, 0.9643, 0.6839], ["O", 0.3345, 0.2402, 0.7735], ["O", 0.9921, 0.3601, 0.6883], ["O", 0.5858, 0.9008, 0.3822], ["O", 0.8978, 0.0924, 0.6387], ["O", 0.2961, 0.2122, 0.8926], ["Mg", 0.8821, 0.6208, 0.5659], ["O", 0.7562, 0.6925, 0.5338], ["Mg", 0.2647, 0.6436, 0.6428], ["Mg", 0.1911, 0.0122, 0.8813], ["O", 0.8226, 0.5981, 0.4361], ["O", 0.0338, 0.8234, 0.8862], ["Ta", 0.7296, 0.3, 0.5433], ["O", 0.9757, 0.4273, 0.4038], ["O", 0.6854, 0.8702, 0.6871], ["O", 0.6703, 0.9312, 0.5714], ["O", 0.6853, 0.1419, 0.6988], ["O", 0.3587, 0.9508, 0.3617], ["O", 0.578, 0.2907, 0.8367], ["O", 0.4915, 0.4334, 0.59], ["Ta", 0.5395, 0.7017, 0.4268], ["O", 0.1793, 0.4612, 0.6066], ["Ta", 0.4253, 0.314, 0.8403], ["Mg", 0.1419, 0.8534, 0.3275], ["Mg", 0.1881, 0.4613, 0.3999], ["O", 0.8397, 0.7575, 0.7517], ["O", 0.4321, 0.9463, 0.7591], ["Ta", 0.0857, 0.2774, 0.635], ["Ta", 0.6977, 0.022, 0.6465], ["O", 0.2378, 0.2358, 0.6312], ["O", 0.4852, 0.4805, 0.7081], ["Mg", 0.4785, 0.0738, 0.6933], ["Mg", 0.297, 0.7958, 0.4262], ["Mg", 0.6196, 0.3437, 0.2797], ["O", 0.7984, 0.8319, 0.8509], ["Ta", 0.4579, 0.8567, 0.5532], ["O", 0.0739, 0.7098, 0.7786], ["O", 0.7359, 0.4574, 0.3439], ["Mg", 0.3602, 0.5746, 0.8008], ["O", 0.049, 0.2228, 0.5618], ["Mg", 0.8484, 0.8144, 0.676], ["O", 0.1659, 0.4118, 0.802], ["H", 0.5358, 0.9035, 0.2361], ["H", 0.9977, 0.3854, 0.2701], ["H", 0.7221, 0.5644, 0.2243], ["H", 0.2277, 0.7434, 0.254], ["H", 0.9581, 0.3885, 0.8839], ["H", 0.1003, 0.4058, 0.869], ["H", 0.99, 0.7607, 0.9164], ["H", 0.9788, 0.2125, 0.9038]]}, "definitions": "The barrier for holes is the channel's valence edge less the insulator's, and that for electrons is the insulator's conduction edge less the channel's. By our own rule, the glass's valence edge passes over one filled level for every 20 anions, which in oxides usually puts it 0.2 to 0.7 eV under the highest, and with nitrogen can put it further. Its conduction edge passes over up to as many empty levels that are spread over fewer than ten atoms.", "run_times": ["r²SCAN and HSE06 on the channel in our DFT code, 2 runs (3 to 12 atoms): 22 to 28 s each on 16 vCPUs (AMD EPYC, Intel Xeon).", "melt, quench and vibrations of the glass with PET-MAD, 6 runs (110 atoms): 1,496 to 3,610 s each on 4 vCPUs (AMD EPYC).", "r²SCAN relaxation of the glass in our DFT code, 6 runs (110 atoms): 138 to 618 s each on 16 vCPUs (AMD EPYC, Intel Xeon).", "levels of the glass in our DFT code, once with HSE06 and twice with dielectric-dependent PBE0, 6 runs (110 atoms): 251 to 332 s each on 16 vCPUs (AMD EPYC).", "melt and quench of the film with PET-MAD, 16 runs (133 atoms): 2,240 to 2,686 s each on 4 vCPUs (AMD EPYC).", "relaxation of the sheet on the film with PET-MAD and D3, 16 runs (169 atoms): 433 to 660 s each on 4 vCPUs (AMD EPYC).", "r²SCAN+rVV10 relaxation of the stack in our DFT code, 16 runs (169 atoms): 65 to 116 s each on 16 vCPUs (AMD EPYC, Intel Xeon)."]}